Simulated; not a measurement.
{"material": "amorphous SiO₂/largely crystalline HfO₂ with an oxide layer of 75% V and 25% Lu", "family": "dipole layers between amorphous silica and largely crystalline hafnia", "design": {"dopant": "Lu", "codopant": "V", "share": 75}, "added_cations_1e14_per_cm2": {"Lu": 1.81, "V": 5.44}, "method": "Learned potentials made this structure. NEP89 quenched the two films, and PET-MAD relaxed them, and then, with every mass set to 25 u, melted the middle of the stack at 5000 K, held it at 3200 K for 4.5 ps, cooled it to 1400 K in 9 ps and then to 100 K, and relaxed it. r²SCAN at 500 eV (PAW, Γ point, dipole correction) then relaxed it for up to 12 steps, towards 0.12 eV/Å. Atoms tagged 0 stayed where the potentials put them, and those tagged 2 moved as one body. The undoped stacks' and crystalline oxides' values were calculated beforehand in the DFT code, with the same PAW files. A threshold shift is the vacuum step of a blank, which is the same stack with a layer of HfO₂, less this stack's.", "check_against_measurements": "This method missed its check: for six elements, differences between mean shifts were 0.32 V off, where 0.25 was allowed and predicting no change gives 0.44. That supports a large change's direction, and not its size. The other quantities are unchecked. No measured shift was compared for Lu. No measured shift was compared for V.", "limits": "There is no silicon channel, gate metal or fixed charge, and the layer was put at the interface by hand. The potentials have no explicit long-range electrostatics. PET-MAD's energies favour large dipoles more than r²SCAN's do, so it probably exaggerates differences between layers. The slab's free faces can set its gap. The melt's height is fixed by an assumed volume for each oxide, which the added thickness mostly repeats.", "note": "This is one small glass. Its step scatters from glass to glass by 0.6 to 1.2 V, depending on the layer, so only the mean of many is a prediction. A state's shares are as the DFT code divides it among the atoms, and another division would give other shares.", "zero_of_the_shifts": "The blank only adds HfO₂ to HfO₂, which should shift nothing, yet its vacuum step lies 0.26 ± 0.05 V from that of the stack with no layer, for an unknown cause. So the zero of these shifts is unsure by about that much, and those from the blank were mostly more negative than the measured ones. This layer's mean shift is negative from the blank and positive from the stack with no layer, so the calculation doesn't show which way it moves a threshold.", "threshold_shift_of_all_cells_V": {"mean": -0.112, "standard_error": 0.066, "cells": 127, "mean_from_the_stack_with_no_layer": 0.15}, "r2SCAN": {"vacuum_step_hafnia_less_silica_eV": -1.206, "slab_gap_eV": 1.864, "highest_filled_state_shares": {"O": 0.93, "Si": 0.0, "Hf": 0.06, "V": 0.0, "Lu": 0.0}, "lowest_empty_state_shares": {"O": 0.26, "Si": 0.0, "Hf": 0.03, "V": 0.71, "Lu": 0.0}, "threshold_shift_V": -0.354, "largest_force_left_eV_per_angstrom": 0.102, "dopants": {"Lu": {"effective_coordination_number": 5.3, "oxygen_bond_angstrom": 2.18, "share_of_its_oxygens_on_Si": 0.36, "share_of_its_oxygens_on_Hf": 0.36}, "V": {"effective_coordination_number": 3.88, "oxygen_bond_angstrom": 1.728, "share_of_its_oxygens_on_Si": 0.12, "share_of_its_oxygens_on_Hf": 0.67}}, "Si_O_Si_bridges": 45, "oxygens_on_one_Si": 6, "O_O_bonds": 0}, "structure_from_the_learned_potentials": {"cell_angstrom": [10.5, 10.5, 30.0], "elements": "O O Si O O O O Si Si O O Si O O O Si O O Si Si Si O O Si O O O Si O O Si Si O O O O O Si Si O O O Si Si O O Si O O Si O O O O O O O O O Si O Si Si O O O O Si Si O O Si O Hf O Hf O Hf Hf O O Hf Hf O O O O Hf O O O O O O O Hf O Hf O Hf O Hf O O Hf O O Hf O O O Hf O Hf O O O O O Hf O O O Hf O O O O Hf Hf O Hf Hf Hf O O O Hf O O O O O Hf O V V V O O O O O O O O O O O O O O Lu O O V V Lu O V", "tags": "01110100010100111001001000001100110001001010111011101010000110101111011111221112112122221122211211111212211122222222111112111212122112122221122211111111111111111111111111", "positions_angstrom": [[2.293, 9.936, 7.312], [5.805, 0.888, 11.045], [4.419, 7.528, 11.226], [2.592, 5.1, 11.027], [10.026, 10.475, 7.517], [9.198, 6.422, 12.891], [7.614, 9.796, 6.208], [3.198, 8.731, 6.717], [0.568, 2.601, 8.785], [3.422, 1.233, 12.374], [9.346, 1.275, 5.42], [1.851, 1.09, 12.735], [1.461, 1.271, 8.793], [9.196, 4.045, 5.552], [4.098, 2.166, 15.187], [6.214, 6.719, 9.841], [5.077, 6.033, 10.83], [6.15, 9.936, 8.364], [1.002, 10.329, 8.211], [7.63, 3.559, 13.204], [3.392, 6.002, 7.594], [3.493, 7.612, 7.87], [7.144, 4.934, 12.532], [0.441, 7.893, 5.917], [5.853, 1.203, 6.402], [0.282, 7.858, 7.559], [1.754, 5.787, 7.66], [6.083, 5.442, 6.859], [5.54, 8.224, 10.208], [3.961, 0.517, 9.657], [0.398, 6.431, 8.369], [9.341, 2.633, 6.341], [7.65, 6.626, 10.613], [3.98, 2.989, 10.564], [2.081, 8.043, 5.645], [0.166, 2.857, 7.243], [4.703, 9.292, 6.236], [3.077, 4.097, 9.85], [6.062, 10.117, 6.747], [10.09, 9.16, 5.336], [1.826, 3.284, 16.209], [6.029, 2.026, 8.863], [1.816, 6.491, 10.972], [9.2, 10.286, 6.112], [0.68, 9.529, 9.624], [1.654, 3.67, 9.25], [0.15, 9.834, 11.121], [9.614, 5.577, 7.773], [9.594, 0.567, 11.253], [4.235, 1.458, 11.01], [9.879, 2.712, 9.888], [6.267, 6.156, 8.302], [0.912, 2.243, 12.078], [4.55, 5.86, 6.392], [1.406, 10.158, 12.124], [10.116, 6.56, 5.405], [7.469, 5.895, 6.086], [5.995, 3.833, 6.863], [8.076, 2.392, 7.32], [5.605, 0.543, 9.429], [4.263, 7.926, 12.786], [9.087, 5.544, 6.197], [9.901, 2.158, 11.42], [3.85, 4.76, 8.563], [9.933, 8.547, 11.758], [0.395, 8.118, 14.321], [2.906, 7.624, 10.604], [10.368, 7.534, 12.957], [6.465, 2.39, 7.345], [8.915, 2.974, 12.385], [0.546, 6.506, 9.952], [7.713, 6.408, 12.244], [6.859, 7.566, 13.005], [8.136, 2.24, 20.92], [4.667, 0.552, 22.655], [8.159, 1.814, 24.234], [9.846, 9.658, 21.046], [2.695, 5.951, 19.747], [1.001, 8.137, 17.74], [6.405, 2.965, 24.662], [6.137, 3.897, 16.916], [1.088, 0.168, 20.446], [9.905, 4.4, 23.131], [6.576, 1.056, 20.59], [4.666, 5.802, 22.649], [9.912, 0.523, 24.608], [1.155, 0.557, 22.65], [4.661, 7.061, 24.231], [2.313, 1.86, 20.286], [5.904, 10.119, 13.644], [9.914, 8.215, 24.66], [8.162, 8.53, 22.847], [4.664, 8.529, 22.842], [8.114, 2.16, 18.866], [0.857, 6.703, 19.256], [4.66, 1.814, 24.234], [3.131, 7.313, 21.027], [4.542, 8.278, 20.088], [0.782, 9.782, 18.73], [4.005, 9.258, 17.096], [6.329, 8.79, 21.009], [1.156, 1.814, 24.232], [10.339, 1.565, 17.2], [1.156, 3.281, 22.841], [1.158, 7.065, 24.227], [5.09, 2.516, 19.109], [7.116, 8.767, 15.487], [5.929, 4.437, 19.068], [6.415, 0.524, 24.605], [4.659, 3.276, 22.839], [2.908, 5.772, 24.593], [9.912, 9.652, 23.134], [8.155, 5.807, 22.65], [2.907, 4.395, 23.128], [8.156, 3.28, 22.843], [1.15, 5.805, 22.647], [2.846, 0.604, 16.914], [3.137, 5.182, 17.811], [3.033, 9.965, 20.97], [6.506, 0.743, 18.404], [8.718, 6.865, 20.033], [2.909, 8.212, 24.659], [7.712, 1.478, 16.452], [4.284, 1.208, 20.545], [5.549, 8.083, 18.04], [6.41, 5.772, 24.607], [9.413, 7.518, 17.547], [6.409, 8.214, 24.664], [7.347, 7.788, 17.227], [6.414, 9.647, 23.136], [8.167, 0.556, 22.652], [9.642, 5.764, 18.624], [8.227, 8.656, 20.413], [6.408, 4.399, 23.133], [6.901, 3.89, 20.74], [9.906, 2.966, 24.66], [2.909, 0.523, 24.601], [8.161, 7.062, 24.235], [2.908, 2.964, 24.659], [3.043, 8.096, 18.557], [10.255, 1.795, 20.544], [1.161, 8.532, 22.837], [9.905, 5.773, 24.603], [2.912, 9.648, 23.134], [2.205, 8.615, 16.236], [0.89, 3.344, 20.381], [5.962, 8.572, 14.169], [8.96, 2.325, 17.288], [0.704, 3.962, 18.87], [7.462, 5.678, 18.154], [7.706, 9.559, 18.624], [7.988, 3.944, 14.801], [9.073, 4.131, 17.148], [9.945, 4.191, 20.98], [4.838, 5.939, 19.655], [1.286, 6.779, 12.472], [4.737, 10.299, 19.187], [4.538, 8.417, 15.282], [7.034, 6.273, 15.77], [6.488, 2.489, 13.343], [2.796, 5.774, 15.124], [0.738, 5.919, 16.853], [6.049, 1.317, 14.949], [5.487, 0.203, 16.788], [1.735, 1.07, 14.353], [2.599, 1.772, 15.741], [2.123, 5.022, 16.462], [2.553, 7.724, 14.293], [2.4, 4.318, 20.892], [7.45, 4.74, 16.284]]}, "structure_after_r2SCAN": {"cell_angstrom": [10.5, 10.5, 30.0], "elements": "O O Si O O O O Si Si O O Si O O O Si O O Si Si Si O O Si O O O Si O O Si Si O O O O O Si Si O O O Si Si O O Si O O Si O O O O O O O O O Si O Si Si O O O O Si Si O O Si O Hf O Hf O Hf Hf O O Hf Hf O O O O Hf O O O O O O O Hf O Hf O Hf O Hf O O Hf O O Hf O O O Hf O Hf O O O O O Hf O O O Hf O O O O Hf Hf O Hf Hf Hf O O O Hf O O O O O Hf O V V V O O O O O O O O O O O O O O Lu O O V V Lu O V", "tags": "01110100010100111001001000001100110001001010111011101010000110101111011111221112112122221122211211111212211122222222111112111212122112122221122211111111111111111111111111", "positions_angstrom": [[2.293, 9.936, 7.312], [5.775, 0.837, 11.022], [4.41, 7.395, 11.204], [2.581, 5.042, 11.036], [10.026, 10.475, 7.517], [9.186, 6.23, 12.835], [7.614, 9.796, 6.208], [3.198, 8.731, 6.717], [0.568, 2.601, 8.785], [3.389, 1.069, 12.327], [9.346, 1.275, 5.42], [1.828, 0.89, 12.701], [1.461, 1.271, 8.793], [9.196, 4.045, 5.552], [4.052, 1.895, 15.127], [6.222, 6.624, 9.855], [5.069, 5.907, 10.803], [6.15, 9.936, 8.364], [1.002, 10.329, 8.211], [7.619, 3.313, 13.194], [3.392, 6.002, 7.594], [3.493, 7.612, 7.87], [7.137, 4.686, 12.513], [0.441, 7.893, 5.917], [5.853, 1.203, 6.402], [0.282, 7.858, 7.559], [1.754, 5.787, 7.66], [6.083, 5.442, 6.859], [5.558, 8.118, 10.24], [3.947, 0.501, 9.599], [0.398, 6.431, 8.369], [9.341, 2.633, 6.341], [7.648, 6.431, 10.607], [3.939, 2.929, 10.576], [2.081, 8.043, 5.645], [0.166, 2.857, 7.243], [4.703, 9.292, 6.236], [3.081, 4.065, 9.843], [6.062, 10.117, 6.747], [10.09, 9.16, 5.336], [1.752, 3.034, 16.104], [6.029, 2.026, 8.863], [1.808, 6.428, 10.946], [9.2, 10.286, 6.112], [0.695, 9.469, 9.588], [1.655, 3.671, 9.231], [0.113, 9.69, 11.077], [9.614, 5.577, 7.773], [9.574, 0.434, 11.182], [4.203, 1.39, 10.988], [9.886, 2.66, 9.896], [6.267, 6.156, 8.302], [0.912, 2.06, 12.044], [4.55, 5.86, 6.392], [1.365, 9.967, 12.096], [10.116, 6.56, 5.405], [7.469, 5.895, 6.086], [5.995, 3.833, 6.863], [8.076, 2.392, 7.32], [5.59, 0.544, 9.404], [4.225, 7.719, 12.772], [9.087, 5.544, 6.197], [9.904, 2.012, 11.389], [3.85, 4.76, 8.563], [9.868, 8.407, 11.7], [0.283, 7.938, 14.307], [2.911, 7.54, 10.56], [10.297, 7.399, 12.912], [6.465, 2.39, 7.345], [8.922, 2.769, 12.393], [0.53, 6.465, 9.949], [7.691, 6.162, 12.226], [6.808, 7.286, 12.995], [8.042, 1.975, 20.78], [4.561, 0.303, 22.505], [8.053, 1.564, 24.084], [9.751, 9.414, 20.904], [2.594, 5.702, 19.632], [0.894, 7.872, 17.623], [6.299, 2.716, 24.513], [6.081, 3.58, 16.812], [0.985, -0.078, 20.303], [9.799, 4.15, 22.981], [6.489, 0.791, 20.448], [4.561, 5.552, 22.499], [9.806, 0.274, 24.458], [1.05, 0.308, 22.5], [4.555, 6.812, 24.081], [2.212, 1.598, 20.134], [5.814, 9.826, 13.545], [9.809, 7.965, 24.511], [8.057, 8.28, 22.698], [4.558, 8.279, 22.692], [8.044, 1.857, 18.733], [0.75, 6.441, 19.154], [4.554, 1.564, 24.084], [3.018, 7.045, 20.922], [4.446, 7.998, 19.99], [0.68, 9.519, 18.597], [3.913, 8.994, 17.031], [6.223, 8.561, 20.89], [1.051, 1.565, 24.082], [10.266, 1.324, 17.095], [1.05, 3.032, 22.691], [1.052, 6.815, 24.078], [4.98, 2.249, 18.983], [7.021, 8.499, 15.429], [5.808, 4.167, 18.934], [6.31, 0.274, 24.455], [4.553, 3.026, 22.689], [2.803, 5.523, 24.443], [9.806, 9.402, 22.984], [8.049, 5.558, 22.5], [2.802, 4.145, 22.978], [8.051, 3.031, 22.693], [1.045, 5.556, 22.498], [2.782, 0.362, 16.884], [3.058, 4.95, 17.685], [2.92, 9.704, 20.823], [6.438, 0.455, 18.28], [8.577, 6.636, 19.893], [2.803, 7.962, 24.509], [7.643, 1.131, 16.342], [4.177, 0.941, 20.392], [5.463, 7.791, 17.97], [6.304, 5.523, 24.457], [9.321, 7.229, 17.447], [6.303, 7.964, 24.514], [7.256, 7.508, 17.157], [6.309, 9.398, 22.986], [8.061, 0.307, 22.502], [9.56, 5.494, 18.556], [8.122, 8.411, 20.321], [6.302, 4.149, 22.983], [6.798, 3.615, 20.582], [9.801, 2.716, 24.511], [2.803, 0.273, 24.451], [8.055, 6.812, 24.085], [2.802, 2.714, 24.509], [2.941, 7.81, 18.468], [10.156, 1.555, 20.423], [1.056, 8.282, 22.687], [9.8, 5.524, 24.453], [2.806, 9.398, 22.984], [2.122, 8.404, 16.16], [0.808, 3.089, 20.264], [5.868, 8.291, 14.118], [8.869, 2.052, 17.148], [0.668, 3.684, 18.747], [7.353, 5.405, 18.05], [7.616, 9.267, 18.506], [8.03, 3.666, 14.775], [8.984, 3.866, 17.118], [9.844, 3.976, 20.803], [4.736, 5.67, 19.552], [1.251, 6.711, 12.43], [4.652, 10.021, 19.06], [4.466, 8.11, 15.243], [6.941, 5.985, 15.679], [6.475, 2.247, 13.32], [2.692, 5.533, 14.996], [0.638, 5.635, 16.746], [5.987, 0.999, 14.866], [5.396, -0.086, 16.68], [1.706, 0.82, 14.312], [2.555, 1.521, 15.704], [2.037, 4.773, 16.344], [2.476, 7.509, 14.247], [2.317, 4.054, 20.768], [7.383, 4.47, 16.218]]}, "run_times": ["melt and quench of 2 cells with the learned potential PET-MAD, 64 runs (170 atoms): 2,165 to 5,495 s each on 4 vCPUs (AMD EPYC, Intel Xeon).", "r²SCAN relaxation, 128 runs (170 atoms): 115 to 897 s each on 16 vCPUs (AMD EPYC, Intel Xeon).", "HSE06 single point, 4 runs (170 atoms): 672 to 1,406 s each on 16 vCPUs (AMD EPYC, Intel Xeon)."]}